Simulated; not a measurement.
{"reaction": "Mo(EtCp)2H2 → Mo(EtCp)2 + H2", "what": "Reductive elimination of H–H from bis(ethylcyclopentadienyl)dihydridomolybdenum, in the gas", "ligands": {"EtCp": "ethylcyclopentadienyl"}, "about": "Each species is calculated as one uncharged molecule in vacuum, in its lowest form found, whatever its form in a real solid, liquid or vapour. Molecules are chosen to fill series, and some have never been made.", "series": ["Reductive elimination of H–H from MoH2Z2, in the gas"], "method": {"program": "The DFT code, in Gaussian basis sets, with all electrons and scalar relativity (X2C).", "structures": "Shapes, conformers and spins were searched with the learned potential OrbMol-v2. The lowest few of each spin were then relaxed in PBE0-D3(BJ), which also gave the harmonic vibrations. That used x2c-TZVPPall on C and H, and the energies' basis on other atoms.", "energies": "Single points on those structures, each with a search for lower electronic states, in x2c-TZVPPall (quadruple zeta from K on) with added diffuse functions, and with no counterpoise correction. Open shells are unrestricted, and so is a singlet where that lowers it. Each species has the spin that is lowest in ωB97M-V, which is the main method. ωB97M(2) is a double hybrid. Its second-order term can fail badly for a partly filled d shell, above all in the first row.", "thermal_terms": "An ideal gas at 1 bar, of rigid rotors with PBE0-D3(BJ)'s unscaled harmonic vibrations. The entropy of modes under about 100 cm⁻¹ is damped by Grimme's formula. Only one conformer counts, so entropies and free energies of floppy molecules are rough. All the methods share these terms, and the spin–orbit shift.", "charges_and_bond_orders": "Intrinsic charges and spin populations come from the DFT code's own form of intrinsic atomic orbitals, and bond orders are Wiberg–Mayer indices in similar orbitals.", "spin_orbit_coupling": "Its shift is that of self-consistent two-component PBE0, in a triple-zeta basis with spin–orbit core potentials on heavy atoms. A light degenerate radical has its first-order lowering instead, and a free F, Cl or Br atom has its hydride's shift plus that lowering (an atom's from the DFT code's built-in PBE atom)."}, "check_against_measurements": "This reaction counts as unchecked, as the check had too few cases like it. On 16 measured enthalpies of reductive elimination (of H2, CH4, SiH4 or a halogen, mostly from groups 13 and 14), ωB97M-V is off by a mean of 11 kJ/mol (3.7%), and passes the marks that were set beforehand.", "check_of_the_search": "Of 139 random reactions that were searched again, with 2.5 times the effort and other random starts, 0 of 263 species and 2 of 32 saddles came out over 4 kJ/mol lower. The largest fall in a barrier was 41 kJ/mol (13%). The reaction enthalpies moved by a mean of 0.1 kJ/mol (0.04%). That leaves out 1 whose repeat hadn't ended.", "products_less_reactants": {"enthalpy_at_298_K_kJ_per_mol": {"ωB97M-V": 106.3, "PBE0-D3(BJ)": 110.3, "r²SCAN-D4": 113.2, "ωB97M(2)": 135.9}, "agreement": "The 4 values agree on its sign. They span 30 kJ/mol, or 28% of ωB97M-V's.", "its_parts_kJ_per_mol": {"ωB97M-V electronic energy": 118.9, "spin–orbit shift": -0.2, "PBE0-D3(BJ) zero-point energy": -21.5, "heating to 298 K": 9.0}, "PBE0-D3(BJ)_entropy_at_298_K_J_per_mol_K": 145, "ωB97M-V_Gibbs_energy_at_1_bar_kJ_per_mol": {"298 K": 63, "500 K": 34, "700 K": 4}, "D3(BJ)_dispersion's_part_of_PBE0's_value_kJ_per_mol": 8.3}, "barrier": {"path": "One step, in the reactant's spin, in which a hydrogen moves from the centre to the ligand, which leaves. No other mechanism was searched, and one may be faster. No saddle in the product's spin was searched, nor the crossing to it, so the real rate may be higher or lower by powers of ten.", "no_result": "The learned potential OrbMol-v2 found a saddle point, but neither PBE0-D3(BJ) nor ωB97M-V gave one from it that joins these reactants and products. That doesn't show that there is none."}, "species": [{"species": "Mo(EtCp)2H2", "name": "bis(ethylcyclopentadienyl)dihydridomolybdenum", "formula": "C14H20Mo", "spin": "singlet", "spins_tried": ["singlet", "triplet"], "starts_relaxed": {"by the learned potential": 46, "by DFT, until clearly higher": 4}, "in_PBE0-D3(BJ)": {"bonds_to_the_centre": [{"ligand": "EtCp", "count": 2, "binds": "by 5 of its 5 possible donor atoms", "distances_Å": {"Mo–C": [2.226, 2.262, 2.265, 2.316, 2.336]}, "sum_of_those_bonds'_orders": 1.71, "ligand's_intrinsic_charge_e": -0.2}, {"ligand": "H", "count": 2, "distances_Å": {"Mo–H": 1.672}, "bond_order": 0.75, "relaxed_force_constant_N_per_m": 217, "ligand's_intrinsic_charge_e": -0.13}], "angles_degrees": {"EtCp–Mo–EtCp": [154], "EtCp–Mo–H": [100], "H–Mo–H": [76]}, "centre's_charge_e": {"intrinsic": 0.65, "Bader": 1.29}, "dipole_moment_D": 0.93, "highest_filled_level_eV": -4.85, "orbital_gap_eV": 4.59, "zero_point_energy_kJ_per_mol": 783.4, "entropy_at_298_K_J_per_mol_K": 498, "strongest_harmonic_infrared_bands_[cm⁻¹,km/mol]": [[1977, 51], [3029, 61], [3052, 50], [3125, 56], [3135, 46]], "atoms_Å": "Mo 0.000 0.000 0.000; C 1.928 1.177 -0.509; C 0.835 2.005 -0.860; C 0.575 3.399 -0.387; C 1.129 3.719 0.988; C 0.074 1.315 -1.843; C 0.723 0.071 -2.104; C 1.874 -0.021 -1.267; H 2.681 1.415 0.224; H -0.503 3.575 -0.407; H 1.013 4.083 -1.124; H 0.880 4.742 1.275; H 0.716 3.038 1.733; H 2.216 3.627 1.014; H -0.801 1.702 -2.338; H 0.411 -0.662 -2.831; H 2.597 -0.819 -1.243; C -0.705 -1.448 1.664; C -1.817 -0.641 1.324; C -2.637 0.199 2.250; C -1.892 0.721 3.464; C -2.096 -0.857 -0.053; C -1.161 -1.817 -0.544; C -0.287 -2.180 0.523; H -0.243 -1.494 2.636; H -3.056 1.032 1.681; H -3.488 -0.409 2.579; H -2.545 1.343 4.079; H -1.528 -0.094 4.093; H -1.032 1.318 3.156; H -2.912 -0.413 -0.600; H -1.135 -2.217 -1.545; H 0.509 -2.905 0.492; H -0.616 1.309 0.839; H 0.993 0.115 1.343"}}, {"species": "Mo(EtCp)2", "name": "bis(ethylcyclopentadienyl)molybdenum", "formula": "C14H18Mo", "spin": "triplet", "⟨S²⟩_in_ωB97M-V": 2.011, "spins_tried": ["singlet", "triplet", "quintet"], "electronic_energies_of_other_low_spins_over_this_one_kJ_per_mol": {"broken-symmetry singlet (a mixture of spins, with ⟨S²⟩ = 0.99 in ωB97M-V)": {"ωB97M-V": 24.8, "PBE0-D3(BJ)": 26.7, "r²SCAN-D4": 28.5, "ωB97M(2)": 23.6}}, "starts_relaxed": {"by the learned potential": 94, "by DFT, until clearly higher": 6}, "in_PBE0-D3(BJ)": {"bonds_to_the_centre": [{"ligand": "EtCp", "count": 2, "binds": "by 5 of its 5 possible donor atoms", "distances_Å": {"Mo–C": [2.238, 2.241, 2.3, 2.308, 2.362]}, "sum_of_those_bonds'_orders": 1.63, "ligand's_intrinsic_charge_e": -0.39}], "angles_degrees": {"EtCp–Mo–EtCp": [176]}, "centre's_charge_e": {"intrinsic": 0.78, "Bader": 1.12}, "centre's_intrinsic_spin_population": 1.98, "dipole_moment_D": 0.97, "highest_filled_level_eV": -4.42, "orbital_gap_eV": 3.07, "zero_point_energy_kJ_per_mol": 735.6, "entropy_at_298_K_J_per_mol_K": 512, "strongest_harmonic_infrared_bands_[cm⁻¹,km/mol]": [[765, 36], [1054, 44], [3029, 62], [3052, 42], [3128, 114]], "atoms_Å": "Mo 0.000 0.000 0.000; C -1.045 1.577 -1.322; C -0.997 2.141 -0.024; C -2.158 2.586 0.806; C -3.410 1.739 0.646; C 0.368 2.244 0.345; C 1.174 1.760 -0.729; C 0.288 1.341 -1.772; H -1.943 1.363 -1.881; H -2.389 3.625 0.544; H -1.852 2.604 1.855; H -3.208 0.697 0.900; H -3.778 1.763 -0.381; H -4.210 2.103 1.292; H 0.729 2.640 1.283; H 2.252 1.768 -0.770; H 0.572 0.971 -2.744; C -0.875 -2.127 0.061; C -0.757 -1.732 1.417; C -1.882 -1.645 2.398; C -1.736 -0.540 3.430; C 0.612 -1.473 1.667; C 1.353 -1.722 0.474; C 0.423 -2.133 -0.533; H -1.800 -2.394 -0.429; H -2.818 -1.520 1.848; H -1.964 -2.610 2.913; H -1.651 0.435 2.945; H -0.843 -0.682 4.043; H -2.596 -0.517 4.101; H 1.028 -1.146 2.608; H 2.425 -1.668 0.371; H 0.663 -2.449 -1.536"}}, {"species": "H2", "name": "hydrogen", "formula": "H2", "smiles": "[H][H]", "spin": "singlet"}], "run_times": ["search over shapes, conformers and spins, with the learned potential OrbMol-v2, 3 runs (2 to 35 atoms): 10 to 595 s each on 4 vCPUs (AMD EPYC).", "PBE0-D3(BJ) relaxations and vibrations, in the DFT code, 2 runs (33 to 35 atoms): 636 to 2,311 s each on 16 vCPUs (AMD EPYC).", "single points in four functionals, with PBE0's charges and bond orders, in the DFT code, 3 runs (33 to 35 atoms): 396 to 595 s each on 16 vCPUs (AMD EPYC).", "PBE0-D3(BJ) relaxations and vibrations, in the DFT code (2 atoms): 3 s on 4 vCPUs (AMD EPYC).", "single points in four functionals, with PBE0's charges and bond orders, in the DFT code (2 atoms): 10 s on 4 vCPUs (AMD EPYC).", "PBE0 single points without and with spin–orbit coupling, in the DFT code, 2 runs (33 to 35 atoms): 27 to 290 s each on 16 vCPUs (AMD EPYC).", "PBE0 single points without and with spin–orbit coupling, in the DFT code (2 atoms): 3 s on 4 vCPUs (AMD EPYC).", "search for the saddle point, with the learned potential OrbMol-v2 (35 atoms): 1,176 s on 4 vCPUs (AMD EPYC).", "PBE0-D3(BJ) saddle search and vibrations, in the DFT code (35 atoms): 1,430 s on 16 vCPUs (AMD EPYC).", "ωB97M-V saddle search, relaxations and vibrations, in the DFT code (35 atoms): 1,334 s on 32 vCPUs (AMD EPYC)."]}